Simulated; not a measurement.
{"formula": "Sn2WF8", "space_group": "C2/m", "property": "band gap and magnetic moments under pressure", "method": {"name": "r²SCAN+U+rVV10 (U = 3 eV on W), from cells of slightly less and more volume with the shape and atoms relaxed, at 0 K", "program": "dft", "known_error": "In our tests of r²SCAN on nine mostly stiff crystals without moments, the gap's dE/d ln V was on average 1.0 eV from the measured one and its dE/dP 7 meV per GPa, though a soft crystal's error per GPa can be many times that, and those tests say nothing of a magnet's slopes."}, "notes": ["Its molecules, chains or layers are only weakly bound to one another, so the modulus, and any slope per GPa, is rough.", "The slopes leave out spin–orbit coupling, which can change them.", "The remaining notes are on the crystal's structure and ground state.", "The magnetic orders were compared without spin–orbit coupling, which is strong on W, and can change which is lowest.", "r²SCAN+U+rVV10 can choose the wrong magnetic order, or give one to a crystal that really has none."], "caution": "Some of these results are doubtful; see the notes after them.", "structure": {"cell": {"a": 9.408, "b": 7.469, "c": 5.381, "beta": 106.75}, "sites": [["Sn", "4i", 0.3607, 0, 0.6983], ["W", "2a", 0, 0, 0], ["F", "4i", 0.118, 0, 0.7549], ["F", "4i", 0.3948, 0, 0.1004], ["F", "8j", 0.1236, 0.1962, 0.2049]], "relaxed_in": "r²SCAN+U+rVV10 (U = 3 eV on W)", "starting_structure": "a calculated one from the Alexandria database"}, "values": {"gap_slope_with_pressure_meV_per_GPa": -103, "gap_slope_with_log_volume_eV": 2.14, "least_direct_gap_slope_with_log_volume_eV": 2.14, "log_moment_slope_with_log_volume": 0.01, "hydrostatic_bulk_modulus_GPa": 20.8}, "ground_state": {"method": "r²SCAN+U+rVV10", "program": "dft", "energy_above_hull_meV_per_atom": 9, "band_gap_eV": 2.19, "band_gap_with_spin_orbit_eV": 2.22, "magnetic_order": "ferromagnetic", "kind_of_order_is_decided_in_this_method": false}, "notes_on_the_results": {"notes": ["With 2% less and more volume (steps of 0.02 in ln V), and the shape and atoms relaxed, in the same magnetic order, the pressure changes by +0.46 and −0.37 GPa, which is a bulk modulus of 20.8 GPa. Each 1% of volume changes a by 0.37%, b by 0.13% and c by 0.53%, and the angles too.", "The r²SCAN+U+rVV10 gap changes by −45 meV when squeezed and by +40 meV when stretched, so dE/d ln V is 2.14 eV and dE/dP is −102.7 meV per GPa.", "The gap stays direct, so the least direct gap has nearly the same slope.", "The integral of the spin density's size, which is 0.19 μB per atom, changes by −0.02% when squeezed and by +0.02% when stretched, so d ln m/d ln V is 0.01. The net moment doesn't change.", "A small strain leads to a lower energy, so the structure may be unstable, and these results are for it with its symmetry kept.", "The remaining notes are on the crystal's structure and ground state.", "The lowest calculated mixture of competing phases rests on the fitted energy of W, with which that metal's compounds are usually off by 0.1 eV for each of its atoms, and seldom by over 0.3. Alloys and other metal-rich compounds of W are left out in r²SCAN+U+rVV10, and one of them might lower the mixture.", "The magnetic order is undecided, since the lowest states are too close to rank with confidence.", "The gap depends on the order: in r²SCAN+U+rVV10 and on the same k-points, another state, with opposed spins and no net moment, has a gap that is 0.09 eV wider.", "The gap in r²SCAN+U+rVV10 may be too narrow, but a U on Mo or W can also open a gap in a crystal that is really a metal."]}, "run_times": {"this_property": ["r²SCAN+U+rVV10 relaxation in a fixed cell, 9 runs (11 atoms, 196 k-points, spin-polarised): from 14 s (1 step) to 38 s (6 steps) on 16 vCPUs (AMD EPYC), summing to 3.5 min.", "r²SCAN+U+rVV10 single point with band energies, 3 runs (11 atoms, 196 k-points, spin-polarised): from 13 s to 15 s (both of those: bands at 69 k-points) on 16 vCPUs (AMD EPYC), summing to 43 s.", "Together these used 68 vCPU-minutes."]}}